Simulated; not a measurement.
{"material": "amorphous Si₅₅B₂₄P₂₁ oxide", "nominal_atomic_percent": {"B": 8.04, "O": 66.5, "P": 7.04, "Si": 18.43}, "how_its_cells_were_made": "The learned potential PET-MAD-S 1.6 cooled 6 melts of about 100 atoms (starting temperature 4200 to 4500 K) at 120 K/ps, with its pressure corrected to DFT's, to 45% of their starting temperature, and then to 300 K in a few ps. VASP, in r²SCAN+rVV10 without spin, then relaxed each glass's atoms and volume at 0 K. Springs kept the hot anions from pairing. So fast a quench leaves more disorder than a real glass has, and the composition may really crystallise or unmix.", "cell": "Number 5 of 6. One cell's values scatter about the glass's.", "atoms_in_the_cell": {"B": 9, "O": 67, "P": 7, "Si": 18}, "structure": {"method": "A learned potential's quench, last relaxed in r²SCAN+rVV10 by our DFT code.", "cubic_cell_side_angstrom": 11.299, "positions_angstrom": {"B": [[9.22, 4.65, 6.28], [10.21, 4.8, 10.24], [7.2, 6.93, 7.94], [3.11, 9.77, 6.12], [7.9, 3.83, 10.36], [8.92, 2.25, 0.66], [0.26, 8.26, 10.8], [1.61, 4.94, 2.2], [2.11, 8.96, 2.99]], "O": [[8.29, 5.26, 5.48], [1.1, 8.32, 3.67], [9.86, 1.67, 11.11], [2.2, 6.71, 5.18], [8.0, 1.02, 6.81], [10.67, 10.41, 3.99], [0.44, 5.55, 2.48], [0.52, 3.27, 7.52], [2.72, 2.43, 10.11], [2.44, 4.23, 3.06], [3.26, 11.01, 5.6], [6.69, 0.89, 2.95], [11.18, 5.07, 9.35], [6.32, 10.62, 0.97], [7.68, 3.24, 3.82], [7.53, 8.28, 1.59], [3.85, 9.71, 0.14], [4.83, 4.52, 1.75], [8.7, 10.21, 5.59], [4.0, 6.66, 7.12], [1.56, 5.66, 7.48], [10.68, 1.18, 6.56], [2.21, 4.89, 0.93], [4.54, 0.9, 11.08], [6.66, 3.83, 9.77], [8.97, 1.89, 1.95], [10.25, 5.28, 6.87], [3.43, 4.45, 5.98], [8.02, 0.53, 9.9], [7.06, 5.82, 1.3], [3.36, 8.88, 3.49], [11.15, 7.64, 5.78], [5.84, 10.35, 9.75], [5.77, 9.62, 3.29], [8.95, 4.46, 9.79], [8.56, 6.89, 10.99], [4.12, 9.23, 6.86], [8.95, 0.99, 4.31], [1.97, 0.97, 7.57], [8.22, 9.26, 10.17], [4.27, 2.02, 6.48], [7.67, 10.14, 7.82], [8.31, 10.25, 3.05], [9.37, 6.56, 1.98], [5.2, 7.72, 5.0], [9.02, 3.3, 6.43], [1.76, 1.99, 5.45], [8.42, 7.31, 8.43], [6.23, 10.83, 5.8], [1.81, 9.65, 1.88], [4.91, 4.0, 8.13], [9.46, 2.08, 8.71], [5.15, 5.86, 9.9], [2.15, 0.36, 0.23], [3.3, 2.36, 1.29], [6.85, 5.59, 8.02], [7.98, 3.1, 0.21], [6.35, 7.82, 7.37], [6.04, 3.81, 5.79], [10.6, 8.14, 9.82], [4.98, 7.14, 2.43], [10.46, 4.92, 0.27], [10.46, 11.13, 9.44], [1.27, 9.2, 10.7], [1.92, 9.09, 5.93], [6.32, 5.42, 3.77], [0.21, 7.41, 0.59]], "P": [[1.15, 7.93, 5.2], [7.53, 10.87, 6.45], [9.28, 10.75, 4.18], [5.81, 4.91, 9.01], [8.09, 7.0, 1.18], [9.55, 0.92, 9.77], [3.13, 1.57, 11.21]], "Si": [[4.93, 7.87, 6.59], [3.33, 3.94, 1.69], [2.77, 5.85, 6.45], [8.0, 1.8, 3.24], [0.22, 4.83, 7.78], [4.87, 8.33, 3.54], [10.81, 6.13, 1.28], [2.94, 1.14, 6.24], [5.75, 5.73, 2.3], [5.13, 10.67, 11.18], [7.4, 10.39, 9.4], [0.83, 1.87, 6.81], [2.26, 10.02, 0.39], [6.77, 10.6, 2.54], [9.01, 7.92, 9.79], [9.33, 1.89, 7.08], [7.1, 4.42, 4.75], [4.66, 3.58, 6.57]]}}, "density": {"method": "The volume that VASP's r²SCAN+rVV10 gave after the learned potential's quench.", "known_error": "It was 4% from the measured density (root mean square) in 45 oxide glasses and dense films.", "g_per_cm3": 2.18}, "thermal_conductivity": {"method": "Calculated by the harmonic theory of Allen and Feldman, in r²SCAN+rVV10 without spin, by our plane-wave PAW DFT code. That relaxed the cell's atoms again at its volume, to 0.003 eV/Å, and found its force constants by perturbation theory, at 500 eV and Γ. They were interpolated to 4×4×4 wavevectors, with the long-ranged forces of the Born charges. A mode's diffusivity sums its couplings to the others by the heat flux, and we gave that sum's delta function a Gaussian's standard deviation of 1.6 meV, which is four spacings of the lower half of the modes. The modes have Bose–Einstein statistics, and the structure is frozen at every temperature. Anharmonicity, the long free paths of sound waves, any electrons' heat and a film's interfaces are left out.", "known_error": "It usually reads low, and it failed its check on films. For about 55 bulk oxide glasses at room temperature, it gave a median 0.8 of the measured value, and 0.65 to 1.1 for eight in ten. About a quarter of those were measured as diffusivities, which we multiplied by our own heat capacities. For 19 oxide and nitride films the median was 0.8 too, but that range was 0.5 to 1.6, and it predicted the changes between one laboratory's films no better than assuming none. In–Zn and In–Ga–Zn oxides read 0.45 to 0.75, and no oxide of Hf or Zr could be checked. Other temperatures are nearly unchecked, and the cold values can be much lower still, as Si₃N₄'s was at 100 K.", "at_300_k_w_per_m_k": 0.689, "along_x_y_and_z_at_300_k_w_per_m_k": [0.789, 0.662, 0.617], "by_temperature_w_per_m_k": {"100 K": 0.356, "150 K": 0.479, "200 K": 0.57, "250 K": 0.637, "300 K": 0.689, "400 K": 0.764, "500 K": 0.813, "600 K": 0.846}}, "dielectric_response": {"method": "Perturbation theory in r²SCAN+rVV10 by our DFT code, on a shifted 2×2×2 mesh, with the ions' part from the harmonic modes at Γ. One soft mode can dominate that part in a cell.", "known_error": "These weren't themselves checked against measurements. In 356 oxide cells both constants were a median 2% above those of a method in VASP, whose static constant erred by about 25% against measured oxides. That one was 1.6 to 1.8 times too high for five of nine films with much La or Zr, and only 0.4 to 0.6 of the four highest measured constants, those of Nb₂O₅, SrTa₂O₆, LaLuO₃ and a bismuth borate.", "electronic_dielectric_constant": 2.16, "static_dielectric_constant": 3.8, "mean_born_charges_e": {"B": 2.22, "O": -1.52, "P": 3.29, "Si": 3.26}}, "run_times": ["r²SCAN+rVV10 relaxation, perturbation theory with a field and Allen–Feldman sums in our DFT code (101 atoms): 467 s on 16 vCPUs (AMD EPYC)."]}